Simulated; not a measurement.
{"formula": "NaBa3TaO6", "space_group": "R-3c", "property": "point defect", "of": {"defect": "Ta vacancy"}, "method": {"name": "r²SCAN supercell at one k-point, searched from several starting structures in PBEsol, corrected for its size, and set against HSE06's band edges", "program": "VASP 6.6.1, with our DFT code for the band edges and the permittivity, and pydefect 0.10.1 for the correction", "known_error": "This sort of defect wasn't checked systematically, but donors' levels deeper than 0.1 eV were 0.4 eV from measured ones on average, and anion vacancies' 0.6 eV, and localised holes were up to 0.8 eV too deep; formation energies were 0.5 eV off for Schottky and Frenkel pairs, nearly all in halides, and a like calculation of neutral oxygen vacancies was 0.8 eV off."}, "notes": ["Charges from +3 to −5 were calculated, in a supercell of 66 atoms whose images lie 10.3 Å apart. There, at one mean-value k-point, away from Γ, VASP relaxed 71 defect structures with PBEsol, and then, with r²SCAN, the best at each charge that the defect held. A relaxation stops, often at its first step in the second functional, once it is predicted to gain under 4 meV more in the first or 8 meV in the second, and that gain is counted. One that runs out of steps may have up to 50 meV left. The size correction (after Kumagai and Oba) uses a static permittivity of 15 to 22 by axis.", "The remaining notes are on the crystal's structure and ground state.", "In a wide-gap oxide of Ti, V, Nb, Ta, Mo or W, the gap in r²SCAN is typically 0 to 15% below the measured edge of absorption, by our tests."], "caution": "Some of these results are doubtful; see the notes after them.", "structure": {"cell": {"a": 10.296, "c": 11.936}, "sites": [["Na", "6a", 0, 0, 0.25], ["Ba", "18e", 0.3513, 0, 0.25], ["Ta", "6b", 0, 0, 0], ["O", "36f", 0.0202, 0.1683, 0.4021]], "relaxed_in": "r²SCAN", "starting_structure": "a calculated one from the Materials Project"}, "values": {"host_band_gap_eV": 4.92, "stable_charges": [2, 1, 0, -1, -3, -4, -5], "further_charges_may_be_stable": true, "transition_levels": [{"charges": "+2/+1", "above_valence_band_eV": 1.22, "below_conduction_band_eV": 3.7}, {"charges": "+1/0", "above_valence_band_eV": 1.29, "below_conduction_band_eV": 3.64}, {"charges": "0/-1", "above_valence_band_eV": 1.58, "below_conduction_band_eV": 3.34}, {"charges": "-1/-3", "above_valence_band_eV": 1.96, "below_conduction_band_eV": 2.96}, {"charges": "-3/-4", "above_valence_band_eV": null, "below_conduction_band_eV": null}, {"charges": "-4/-5", "above_valence_band_eV": 2.38, "below_conduction_band_eV": 2.54, "kind": "hole localised at the defect"}], "formation_energy_with_fermi_level_at_valence_band_top_eV": {"+2": 2.18, "+1": 3.4, "0": 4.69, "-1": 6.27, "-2": 8.24, "-3": 10.19, "-4": 12.29, "-5": 14.67}, "formation_energy_with_fermi_level_in_mid_gap_eV": 2.37, "growth_for_these_energies": {"favours_the_defect": "most", "chemical_potentials_from_elements_at_0_K_eV": {"Ta": -11.5}, "in_equilibrium_with": ["O₂ gas at 1000 K and 1 bar", "solid BaO from the Materials Project", "solid Na₂O from the Materials Project"]}, "opposite_growth": {"chemical_potentials_from_elements_at_0_K_eV": {"Ta": 0.0}, "in_equilibrium_with": ["elemental Ta"], "adds_to_formation_energy_eV": 11.5}, "unpaired_electrons": {"+2": 1, "+1": 0, "0": 1, "-1": 0, "-3": 0, "-4": 1, "-5": 0}, "capture_of_a_carrier": {"charge_before": -4, "captures": "electron", "zero_phonon_line_eV": 2.54, "relaxation_energy_eV": 0.74, "mean_phonon_energy_meV": 39, "huang_rhys_factor": 19.0, "classical_barrier_to_nonradiative_capture_eV": 1.09, "emission_peak_if_radiative_eV": 1.8, "emission_width_at_300_K_eV": 0.5}}, "ground_state": {"method": "r²SCAN", "program": "our DFT code", "energy_above_hull_meV_per_atom": 0, "magnetic_order": "none"}, "notes_on_the_results": {"notes": ["Aligned by the mean electrostatic potential, HSE06's valence-band top lies 0.72 eV below r²SCAN's, and its conduction-band bottom 0.35 eV above r²SCAN's, whose gap is 3.85 eV with the supercell's settings. These values leave out spin–orbit coupling, which hardly changes the ground state's gap. Unless it is said below, a deep level stays put while those edges move, so its depth changes by that edge's shift.", "The level (−1/−3) takes more than one electron at once, but there the charge −2 lies 0.01 eV higher, so near that a negative U isn't shown. The level (−3/−4) isn't settled, since if the localised hole comes out too deep, it comes out too near the valence band. The crossing (−3/−5) doesn't depend on that, and lies 2.24 eV above the valence-band top. At the level (−4/−5) the hole is localised on a single O (one with 4 Ba and 1 Na neighbours). Its energy is taken from the orbital that it empties, in the distorted cell with that orbital filled, since r²SCAN would spread it out, and moves with the valence-band top from r²SCAN to HSE06.", "At a charge of −5, its 6 nearest O (at first 2.01 Å away) move about 0.45 Å outwards. At a charge of −3, one Na atom nearby moves 2.9 Å, into the empty site, and then has 6 O at 2.29 to 2.50 Å, and two O have formed a bond of 1.48 Å. At a charge of −1, one O atom nearby moves 1.7 Å, into the empty site, and then has 2 O at 1.49 Å. At a charge of 0, with one unpaired electron and 62% of the atoms' spin on one O, one O atom nearby moves 2.1 Å, into the empty site, and then has 2 O at 1.47 Å. At a charge of +1, one O atom nearby moves 1.7 Å towards the site, and then has 2 O at 1.49 Å, while one other O atom moves 0.9 Å, and 5 atoms have between them formed 3 O–O bonds of 1.48 to 1.53 Å. At a charge of −4 the defect has the localised hole. 76% of its orbital is on one O, with 10% on one Ba nearby. The O's bond to Na, of 2.28 Å, lengthens by 0.03 Å, and its 4 bonds to Ba, of 2.41 to 2.95 Å, change by between −0.02 and +0.19 Å.", "At a charge of −4 the defect can capture an electron from the conduction-band bottom, which frees 2.54 eV. The atoms then move, by 3.1 amu^½ Å in mass-weighted distance, and give 0.74 eV to phonons, so the emission peaks at 1.80 eV. Of that relaxation, 0.26 eV is the correction for the cell's size, mostly for the ions' polarisation beyond it. The motion and its forces are only those within the cell. By the forces that set off that motion, the phonons' mean energy is 39 meV, and so the Huang–Rhys factor is 19. That makes the band 0.40 eV wide at half its height in the cold, and 0.50 eV at 300 K. The two states' parabolas cross 1.1 eV up, which is the classical barrier to capture without light. Any error in HSE06's gap passes into these energies. Stiff modes rule the phonons' mean energy, so the Huang–Rhys factor is a lower bound. In our tests in GaN, this method's emission peaks were 0.15 to 0.9 eV too low.", "At a charge of −3 or above, the vacancy's holes can bond the anions around it in many ways. So further starting structures brought those anions together, or moved one towards the empty site. The most promising new structures, if any, were also relaxed in r²SCAN, and count where it finds them clearly lower. A still lower one isn't ruled out. At a charge of −5 the correction for the cell's size is 3.5 eV. It takes the charge as a point, and hasn't been tested here at so high a charge, so what rests on that state is less sure than usual.", "With the Fermi level at the conduction-band bottom, Na on Ta's site and a distant vacancy of Na together cost 1.4 eV less, so there this vacancy may turn into such a pair. By this method a hole also traps itself in the perfect crystal, by 0.68 eV, so no more than the rest of its depth binds it to the defect.", "These numbers aren't settled, and are only for information. Counted from the valence-band top, the runs put the level (−3/−4) at 2.10 eV.", "O₂ is taken as no richer than at 1000 K and 1 bar, and all else is at 0 K. With the Fermi level less than 1.99 eV below the conduction-band bottom its energy is below zero, so it would form until it had pushed the Fermi level back.", "The size correction reaches 3.5 eV, so the energy at a charge of −5 is less sure. The charges +1 and −4 are stable by 0.14 eV at most, which is within this method's error, so they may not all be stable. Its structure at a charge of +2 isn't described here, and may differ by bonds that are broken or made. At a charge of −3 it has in effect become Na on Ta's site beside a vacancy of Na. No barrier to that change was calculated, so a plain vacancy may persist, with other levels. Only the nearest neighbours are listed, so longer bonds may be left out. In such a compound of Ta, HSE06's gap may be too wide as well as too narrow, and the levels' depths err with it. The edges' error also passes into the formation energies of charged states, and of those with a shallow or localised carrier."]}, "run_times": {"this_property": ["Our DFT code, r²SCAN single point (22 atoms, 32 k-points): 14 s on 4 vCPUs (Intel Xeon).", "Our DFT code, HSE06 single point with band energies (22 atoms, 3×3×3 k-mesh, bands at 1 k-point): 92 s on 16 vCPUs (Intel Xeon).", "Our DFT code, r²SCAN single point with band energies (22 atoms, 54 k-points, bands at 4 k-points): 16 s on 4 vCPUs (Intel Xeon).", "Our DFT code, r²SCAN DFPT Γ-point phonons, permittivity and Born charges with their ground state (22 atoms, 32 k-points, further k-points of its own for the field's response): 48 s on 16 vCPUs (AMD EPYC).", "pydefect, finite-size charge corrections, 85 runs: 1 to 6 s each on 4 vCPUs, summing to 3.6 min.", "Its runs, timed or not, include those on the perfect crystal, and any on an element, but not those behind its hull of competing phases."]}}